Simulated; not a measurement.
{"formula": "Sr4Sn2N", "space_group": "I4_1/amd", "property": "band gap", "method": {"name": "HSE06, without phonons or spin–orbit coupling", "program": "dft", "known_error": "In our tests HSE06 left no gap in two magnets that are measured to have one of about 1 eV or more."}, "notes": ["The calculation keeps the crystal's symmetry, so it could miss a gap that needs orbitals or charges to order, or atoms to pair."], "caution": "The crystal's structure or ground state is in some doubt; see the notes after the results.", "values": {"band_gap_eV": 0.0}, "structure": {"origin_choice": 2, "cell": {"a": 5.228, "c": 30.198}, "sites": [["Sr", "8e", 0, 0.25, 0.1238], ["Sr", "8e", 0, 0.25, 0.7916], ["Sn", "8e", 0, 0.25, 0.2878], ["N", "4a", 0, 0.75, 0.125]], "relaxed_in": "r²SCAN", "starting_structure": "a calculated one, made by putting other elements into a structure from the Materials Project or the Crystallography Open Database and relaxing it with the learned potential PET-OMat"}, "ground_state": {"method": "r²SCAN", "program": "dft", "energy_above_hull_meV_per_atom": 81, "band_gap_eV": 0.0, "band_gap_with_spin_orbit_eV": 0.0, "magnetic_order": "ferromagnetic", "kind_of_order_is_decided_in_this_method": false}, "notes_on_the_results": {"notes": ["Neither spin has a gap at the Fermi level in HSE06.", "The remaining notes are on the crystal's structure and ground state.", "The magnetic order is undecided, since a rougher run with opposed spins, which are slight within the atomic spheres, ended near or below parallel spins and wasn't followed up. DFT often gives a metal weak moments that the real one lacks, so this one's may not be real."]}, "run_times": {"this_property": ["HSE06 single point with band energies (14 atoms, 49 k-points, bands at 10 k-points, spin-polarised): 71 s on 16 vCPUs (Intel Xeon 6975P-C)."]}}